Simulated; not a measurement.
{"formula": "Ti4CoRh", "space_group": "P4/mmm", "property": "Bader charges", "method": {"name": "r²SCAN, with Bader's analysis of an all-electron density by linearised augmented plane waves (LAPW), on the structure that was relaxed by PAW", "program": "The DFT code, after a first analysis in the DFT code", "known_error": "LAPW is used since a first analysis by PAW showed a very flat density between the atoms. There a small change of the density can create, remove or multiply the electrons outside the atoms, and the DFT code warns that even a small error or strain can change an atom's charge by over 1 e. We give no figure for LAPW's own error, and these values are for one functional, one volume and one k-mesh, and for its default basis. A larger basis can still change or remove a faint maximum."}, "notes": ["A Bader charge is not an oxidation state: in a salt it's usually smaller, and in an alloy it also counts how the atoms share the space.", "Our own script averages the atoms' charges, and gives any maximum of the density on a bond between two like atoms of a non-metal or metalloid to those atoms.", "Electrons between the atoms, as in an electride, count as an atom's unless the density has a maximum there.", "The remaining notes are on the crystal's structure and ground state.", "r²SCAN puts the magnetic metals Cr, Fe and Co too low in energy beside many of their compounds, so one that has been made can seem unstable, most of all where that element is among its competing phases.", "r²SCAN can give a metal moments that are too large, or that the real one lacks, and can choose the wrong order."], "caution": "The crystal's structure or ground state is in some doubt; see the notes after the results.", "values": {"mean_charges_e": {"Ti": 0.85, "Co": -1.43, "Rh": -1.61}, "mean_basin_volumes_Å3": {"Ti": 12.1, "Co": 18.0, "Rh": 20.9}, "electrons_outside_the_atoms_per_formula_unit": 0.37}, "structure": {"cell": {"a": 3.03, "c": 9.687}, "sites": [["Ti", "2g", 0, 0, 0.3359], ["Ti", "2h", 0.5, 0.5, 0.1527], ["Co", "1a", 0, 0, 0], ["Rh", "1d", 0.5, 0.5, 0.5]], "relaxed_in": "r²SCAN", "starting_structure": "a calculated one from the Open Quantum Materials Database"}, "ground_state": {"method": "r²SCAN", "program": "dft", "energy_above_hull_meV_per_atom": 13, "magnetic_order": "antiferromagnetic", "kind_of_order_is_decided_in_this_method": false}, "notes_on_the_results": {"notes": ["The density has maxima away from the nuclei, whose 0.37 electrons per formula unit belong to no atom.", "Those maxima are faint: on the way to a nearby nucleus the density falls by at most 0.21%. The charges of a formula unit's atoms add up to the electrons outside the atoms, and so depend on them too.", "No other run in this record confirms LAPW's figures.", "The LAPW run was spin-polarised, and its cell of 12 atoms ended with an absolute magnetisation of 4.12 μB, for the first analysis's 4.04.", "The remaining notes are on the crystal's structure and ground state.", "The magnetic order is undecided, since the lowest states are too close to rank with confidence."]}, "run_times": {"this_property": ["r²SCAN single point with Bader charges (12 atoms, 512 k-points, spin-polarised): 35 s on 16 vCPUs (AMD EPYC).", "r²SCAN all-electron LAPW single point with Bader charges (12 atoms, 512 k-points, spin-polarised): 11 min on 4 vCPUs (Intel Xeon).", "Together these used 55 vCPU-minutes."]}}